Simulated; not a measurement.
{"formula": "Cr3C2", "space_group": "Pnma", "property": "the elastic constants, and the bulk, shear and Young's moduli", "method": {"name": "small strains, starting from the crystal as relaxed in PBEsol", "program": "our DFT code", "run_in": "PBEsol", "as_run": ["Our DFT code strained the relaxed crystal, in PBEsol."], "in_general": "The cell is strained slightly along each independent direction, its atoms are relaxed, and the elastic constants are read from the stresses, in the ground state's own method and magnetic order. The moduli are Hill's means for a dense polycrystal at 0 K. They say how a perfect crystal gives at first, and nothing of when it yields or breaks. Our DFT code, VASP or ABINIT gives the forces and stresses, and our own scripts fit the constants to them. Outside our DFT code they also relax the atoms, and they correct VASP's stress for its cutoff."}, "notes": ["Our DFT code strained the relaxed crystal, in PBEsol."], "values": {"bulk_modulus_in_GPa": 350, "shear_modulus_in_GPa": 186, "Young's_modulus_in_GPa": 474}, "structure": {"cell": {"a": 5.422, "b": 2.761, "c": 11.352}, "sites": [["Cr", "4c", 0.0144, 0.25, 0.0972], ["Cr", "4c", 0.1857, 0.25, 0.7264], ["Cr", "4c", 0.3677, 0.25, 0.9318], ["C", "4c", 0.0981, 0.25, 0.2976], ["C", "4c", 0.2389, 0.25, 0.5488]], "relaxed_in": "PBEsol", "starting_structure": "a measured one from the Crystallography Open Database"}, "notes_on_the_results": {"notes": ["Elastic constants in GPa (atoms relaxed under strains of about 2%, x along a and y in the plane of a and b): C₁₁ = 533, C₁₂ = 241, C₁₃ = 250, C₂₂ = 606, C₂₃ = 246, C₃₃ = 541, C₄₄ = 254, C₅₅ = 134, C₆₆ = 265.", "A polycrystal, by Hill's mean: bulk modulus 350 GPa, shear modulus 186 GPa, Young's modulus 474 GPa, Poisson's ratio 0.27."]}, "run_times": {"this_calculation": ["Our DFT code, PBEsol relaxation in a fixed cell for the elastic constants, 6 runs (20 atoms, 1,872 k-points): from 1.9 min (5 steps) to 6.2 min (6 steps) on 16 vCPUs, summing to 23 min."]}}